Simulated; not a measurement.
{"formula": "GeTe", "space_group": "R3m", "property": "point defect", "of": {"defect": "interstitial Co"}, "method": {"name": "HSE06 supercell at one k-point, with the atoms relaxed from where r²SCAN+rVV10 left them after a search in PBEsol, and corrected for its size, with r²SCAN+rVV10's changes of energy in a larger supercell of 100 atoms", "program": "VASP 6.6.1, with our DFT code for the band gap and the permittivities, and pydefect 0.10.1 for the correction", "known_error": "Twelve levels of V to Ni in five semiconductors, none an oxide or halide, lay 0.2 eV too near the valence band on average and up to 0.75; those tests had no larger supercell and no relaxation in the hybrid. This method failed a later check on impurities in Ge, which was that check's only host with a gap under 1 eV. It missed 9 of 19 measured levels, and we allowed at most a fifth. With each missed one put at a band edge, it was off by 31% of the gap on average, and a guess of mid-gap by 24%. That leaves out 11 more, which it hadn't settled or hadn't been run for."}, "notes": ["Charges from +3 to −3 were calculated, in a supercell of 50 atoms whose images lie 10.8 Å apart. There, at one mean-value k-point, away from Γ, VASP relaxed 33 defect structures with PBEsol, and then, with r²SCAN+rVV10, the best at each charge that the defect held. A relaxation stops, often at its first step in the second functional, once it is predicted to gain under 4 meV more in the first or 8 meV in the second, and that gain is counted. One that runs out of steps may have up to 50 meV left. The size correction (after Kumagai and Oba) uses a static permittivity of 39 to 104 by axis.", "Where Co has a partly filled d or f shell, its levels are less sure, since its starting structures and spins come from semilocal functionals, and a hybrid too can misplace such a shell.", "Only its likeliest places were calculated, so a lower one may have been missed. Only the nearest neighbours are listed, so longer bonds may be left out.", "The remaining notes are on the crystal's structure and ground state.", "A real form can lie above another if it is made at high pressure or temperature. DFT can also misrank two forms, as r²SCAN puts rutile above anatase, and hcp Co above bcc.", "Without spin–orbit coupling, a narrow gap in r²SCAN+rVV10 of a compound of Sb, Te, Hg or Tl can be too wide as well as too narrow."], "caution": "Some of these results are doubtful; see the notes after them.", "values": {"host_band_gap_eV": 0.73, "stable_charges": [1, 0], "further_charges_may_be_stable": true, "transition_levels": [{"charges": "+1/0", "above_valence_band_eV": null, "below_conduction_band_eV": null}]}, "structure": {"cell": {"a": 4.172, "c": 10.81}, "sites": [["Ge", "3a", 0, 0, 0], ["Te", "3a", 0, 0, 0.4677]], "relaxed_in": "r²SCAN+rVV10", "starting_structure": "a calculated one from the Materials Project"}, "ground_state": {"method": "r²SCAN+rVV10", "program": "our DFT code", "energy_above_hull_meV_per_atom": 24, "magnetic_order": "none"}, "notes_on_the_results": {"notes": ["VASP then relaxed the perfect cell and six of the defect's structures in HSE06, on the same lattice but without dispersion forces. The perfect cell's atoms moved by up to 0.01 Å, which gained 0.02 eV, and the defect's structures were given the same moves beforehand. The valence-band top is the perfect cell's highest level, moved by r²SCAN's step from its k-point to the true top, and the gap of 0.7 eV is HSE06's by our DFT code. These values leave out spin–orbit coupling, which narrows the ground state's gap by 0.08 eV.", "With r²SCAN+rVV10, VASP also relaxed the states that are stable or nearly so in a larger supercell, of 100 atoms whose images lie 14.0 Å apart, and corrected them likewise. That changed their energies by −0.11 eV at +2, −0.08 eV at +1, +0.01 eV at 0, +0.01 eV at −1, +0.04 eV at −2 and +0.41 eV at −3. HSE06 wasn't run in that cell, and its energies at those charges are given the same changes.", "As the Fermi level rises through the gap, the defect's charge goes from +1 to 0. (+1/0) isn't settled: at a charge of 0, a further electron may well be held like the one before it, but this method can't show by how much. It isn't known whether the defect can turn negative.", "Counting from the valence-band top, the study from r²SCAN+rVV10's energies, in the same gap, has (+1/−1) at 0.33 eV.", "At a charge of +1, with two unpaired electrons and 92% of the atoms' spin on one Co, it has 4 Ge at 2.61 to 2.88 Å and 4 Te at 2.63 to 2.86 Å.", "At a charge of −1 it can rearrange, but the best such structure that was found misses being stable by 0.32 eV where it comes nearest: it has 3 Ge at 2.32 to 2.41 Å and 4 Te at 2.48 to 2.73 Å.", "The defect's own relaxation in HSE06 gained 0.09 eV at +2, 0.08 eV at +1, 0.04 eV at 0, 0.04 eV at −1, 0.06 eV at −2 and 0.10 eV at −3.", "These further numbers aren't settled. By HSE06's own states, at +2, +1, 0, −1, −2 and −3, (+1/0) lies 0.33 eV inside the conduction band.", "The functionals r²SCAN+rVV10, HSE06 and DD-RSH-CAM agree that this defect can turn positive (a donor level), but not on whether it can also turn negative (an acceptor level): in r²SCAN+rVV10 it is stable at a charge of +1 and −1; in HSE06 at +1 and 0; in DD-RSH-CAM at +2, +1 and 0. A level counts here however deep it is, and needn't dope the crystal. Further charges may be stable in HSE06 and DD-RSH-CAM. No level has a value in two of them. These results aren't independent: each hybrid starts from r²SCAN+rVV10's structures and spins and tries no other charge, and r²SCAN+rVV10 takes HSE06's band edges.", "Across a series of dopants between the atoms in this crystal, r²SCAN+rVV10 and HSE06 agree on the trend of the levels that both give as values. Among 9 dopants, 19 pairs of those levels have the same charges and lie at least 5% of the gap apart in some functional, and both put 19 of these pairs in the same order. That leaves out any level that one of them doesn't settle, on which they may agree less. On whether a dopant can turn positive, negative, both or neither anywhere in the gap, they agree for 14 of the 17 whose stable charges both give. DD-RSH-CAM has too few of those levels to be compared.", "The remaining notes are on the crystal's structure and ground state.", "The crystal lies 24 meV per atom above another structure of this formula, one from Alexandria in space group R-3m, whose strongest bonds, judged by their lengths, form layers."]}, "run_times": {"this_property": ["Our DFT code, r²SCAN single point, 2 runs (2 atoms): 4 s (9×9×9 k-mesh) and 7 s (196 k-points) on 4 vCPUs (Intel Xeon).", "Our DFT code, r²SCAN single point with band energies, 4 runs (2 atoms): from 4 s (432 k-points, bands at 45 k-points) to 12 s (432 k-points, bands at 249 k-points) on 4 vCPUs, summing to 24 s.", "Our DFT code, HSE06 single point with band energies (2 atoms, 7×7×7 k-mesh, bands at 8 k-points): 24 s on 16 vCPUs (AMD EPYC).", "Our DFT code, r²SCAN DFPT Γ-point phonons, permittivity and Born charges with their ground state (2 atoms, 9×9×9 k-mesh, 18×18×18 k-mesh for the density and further k-points of its own for the field's response): 2.0 min on 4 vCPUs (AMD EPYC).", "pydefect, finite-size charge corrections, 50 runs: 2 to 3 s each on 4 vCPUs, summing to 1.8 min.", "Its runs, timed or not, include those on the perfect crystal, and the semilocal search for the defect's structures."]}}